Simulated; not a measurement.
{"formula": "AgAlTeSe", "space_group": "I2_12_12_1", "property": "point defect", "of": {"defect": "interstitial H"}, "method": {"name": "HSE06 supercell at one k-point, with the atoms held where r²SCAN+rVV10 left them after a search in PBEsol, and corrected for its size", "program": "VASP 6.6.1, with our DFT code for the band gap and the permittivities, and pydefect 0.10.1 for the correction", "known_error": "Hydrogen's levels were 0.09 eV from measured ones on average in eight semiconductors."}, "notes": ["Charges from +1 to −1 were calculated, in a supercell of 48 atoms whose images lie 11.4 Å apart. There, at one mean-value k-point, away from Γ, VASP relaxed twelve defect structures with PBEsol, and then, with r²SCAN+rVV10, the best at each charge that the defect held. A relaxation stops, often at its first step in the second functional, once it is predicted to gain under 4 meV more in the first or 8 meV in the second, and that gain is counted. One that runs out of steps may have up to 50 meV left. The size correction (after Kumagai and Oba) uses a static permittivity of 8.8 to 9.2 by axis.", "Only its likeliest places were calculated, so a lower one may have been missed. Only the nearest neighbours are listed, so longer bonds may be left out.", "The remaining notes are on the crystal's structure and ground state.", "r²SCAN+rVV10 puts Cu's and Ag's filled d levels too high, so such a compound's gap is typically 0.6 to 1.1 eV too narrow, and can close.", "With spin–orbit coupling a gap in r²SCAN+rVV10 is usually too narrow, so it needn't be nearer the real one than the gap without."], "structure": {"cell": {"a": 6.078, "b": 6.281, "c": 11.382}, "sites": [["Ag", "4c", 0, 0.25, 0.1107], ["Al", "4c", 0, 0.25, 0.6164], ["Te", "4a", 0.7328, 0, 0.25], ["Se", "4b", 0.25, 0.9593, 0]], "relaxed_in": "r²SCAN+rVV10", "starting_structure": "a calculated one, made by putting other elements into a structure from the Materials Project or the Crystallography Open Database and relaxing it with the learned potential PET-OMat"}, "values": {"host_band_gap_eV": 2.07, "stable_charges": [1, -1], "transition_levels": [{"charges": "+1/-1", "above_valence_band_eV": 1.13, "below_conduction_band_eV": 0.93}]}, "ground_state": {"method": "r²SCAN+rVV10", "program": "our DFT code", "energy_above_hull_meV_per_atom": 27, "magnetic_order": "none"}, "notes_on_the_results": {"notes": ["VASP then ran HSE06 on three of the defect's structures and on the perfect cell, with the atoms held. Those are the states that were stable in r²SCAN or might become so, and the hybrid hasn't tested any other charge. The valence-band top is the perfect cell's highest level, moved by r²SCAN's step from its k-point to the true top, and the gap of 2.1 eV is HSE06's by our DFT code. These values leave out spin–orbit coupling, which narrows the ground state's gap by 0.14 eV.", "As the Fermi level rises through the gap, the defect's charge goes from +1 to −1. (+1/−1) lies 1.13 eV above the valence-band top and 0.93 eV below the conduction-band bottom. It takes more than one electron at once (negative U), and there the charge 0 lies 0.90 eV higher by a hydrogen-like estimate.", "Counting from the valence-band top, the study from r²SCAN+rVV10's energies, in the same gap, has (+1/−1) at 1.05 eV.", "At a charge of +1, it has 1 Se at 1.52 Å. At a charge of −1, it has 2 Al at 1.76 to 1.79 Å."]}, "run_times": {"this_property": ["Our DFT code, r²SCAN single point, 2 runs (8 atoms): 12 s (48 k-points) and 19 s (180 k-points) on 4 vCPUs (AMD EPYC).", "Our DFT code, r²SCAN single point with band energies, 2 runs (8 atoms, 48 k-points): 9 s (bands at 4 k-points) and 21 s (bands at 76 k-points) on 4 vCPUs (AMD EPYC).", "Our DFT code, HSE06 single point with band energies (8 atoms, 48 k-points, bands at 2 k-points): 57 s on 16 vCPUs (AMD EPYC).", "Our DFT code, r²SCAN single point with band energies (8 atoms, 5×5×5 k-mesh, bands at 4 k-points): 12 s on 4 vCPUs (AMD EPYC).", "Our DFT code, r²SCAN DFPT Γ-point phonons, permittivity and Born charges with their ground state (8 atoms, 72 k-points, 6×6×6 k-mesh for the density and further k-points of its own for the field's response): 56 s on 16 vCPUs (AMD EPYC).", "pydefect, finite-size charge corrections, 14 runs: 2 to 3 s each on 4 vCPUs (Intel Xeon), summing to 32 s.", "Its runs, timed or not, include those on the perfect crystal, and the semilocal search for the defect's structures."]}}